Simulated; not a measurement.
{"formula": "Al3Sn(BO3)4", "space_group": "R32", "property": "Mössbauer parameters", "of": {"nucleus": "119Sn"}, "method": {"name": "r²SCAN", "program": "dft", "known_error": "In our tests its isomer shifts missed 27 measured ones by 0.12 mm/s on average, and its splittings were typically a quarter off, and too large for tin(II)."}, "notes": ["The parameters are for atoms at rest. Velocities are for the γ ray of 23.87 keV. The splitting has the sign of eQVzz, for the excited level's tabulated quadrupole moment Q of −132 mb (Stone, IAEA, INDC(NDS)-0833, 2021).", "The hyperfine field rests on the calculated magnetic order, leaves out its orbital and dipolar parts, and isn't given as a value. At Sb in Pd₂MnSb it was 15% too large (Phys. Rev. C 13, OSTI 7362589).", "The isomer shift is against CaSnO₃ or SnO₂, from the density at the nucleus by a straight line that is fitted to the measured shifts of 27 sites. How well it ranks similar crystals hasn't been tested.", "Spin–orbit coupling is left out, which can move the gradients at and beside Sn. In our tests it moved some heavy elements' by next to nothing, and Bi's in Bi₂Se₃ by over half.", "The gradients are those of the magnetic state, whose order, uneven filling of the orbitals or slight distortion can give a site a gradient or an asymmetry that the structure's symmetry forbids.", "The remaining notes are on the crystal's structure and ground state.", "r²SCAN can choose the wrong magnetic order, or give one to a crystal that really has none."], "caution": "The crystal's structure or ground state is in some doubt; see the notes after the results.", "structure": {"cell": {"a": 9.305, "c": 7.185}, "sites": [["Al", "9d", 0.5569, 0, 0], ["Sn", "3a", 0, 0, 0], ["B", "3b", 0, 0, 0.5], ["B", "9e", 0.4446, 0, 0.5], ["O", "9e", 0.5918, 0, 0.5], ["O", "9e", 0.8515, 0, 0.5], ["O", "18f", 0.0335, 0.2185, 0.1867]], "relaxed_in": "r²SCAN", "starting_structure": "a calculated one from the Alexandria database"}, "values": {"sites": {"Sn": {"isomer_shift_mm_per_s": 2.75, "quadrupole_splitting_mm_per_s": 0.35, "Vzz_1e21_V_per_m2": -4.27, "asymmetry": 0, "Vzz_axis": "along c", "contact_hyperfine_field_T": null}}}, "ground_state": {"method": "r²SCAN", "program": "dft", "energy_above_hull_meV_per_atom": 56, "magnetic_order": "antiferromagnetic"}, "notes_on_the_results": {"notes": ["At Sn the calculation gives a contact hyperfine field of size 760.2 T.", "By Löwdin's projections, Sn's valence shell holds 1.40 s and 1.15 p electrons, of which the p orbital along the axis of Vzz holds 0.41 electrons, and the two across it 0.37 each on average. These counts move charge from anions to cations, so they compare only between sites with like neighbours, and to about 0.03 electron. In our tests an imbalance of under 0.2 electron followed the gradient poorly. In a few test crystals an s electron was worth about +3.6 mm/s of shift, and a p electron −0.4.", "The remaining notes are on the crystal's structure and ground state.", "In r²SCAN, a gap as narrow as this crystal's is often half the real one, or less.", "By the formula's charges, its Sn has a partly filled s shell, so in the real crystal those ions may split into two valences, and have no moments. In our tests the lowest forms of BaBiO₃, SrBiO₃ and BiO₂ had two Bi sites and no moments."]}, "run_times": {"this_property": ["r²SCAN single point with electric field gradients (80 atoms, 4×4×4 k-mesh, spin-polarised): 1.7 min on 16 vCPUs (AMD EPYC).", "r²SCAN single point (80 atoms, 4×4×4 k-mesh, spin-polarised): 2.0 min on 16 vCPUs (AMD EPYC).", "Together these used 59 vCPU-minutes."]}}